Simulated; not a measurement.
{"subject": "A step of wet etching: the Ga–O bond of Ga(OH)₂(H₂O)–OSn(OH)₃, attacked in water by HF, with 3 further water molecules", "context": "The cluster is a free molecule that stands for one site of an oxide of In, Ga, Zn or Sn, such as IGZO or ITO, with no lattice to hold it. A metal starts with at most four neighbours here, fewer than it has in many solids, and so may react far more easily than its film. Its levels include its uptake of water, which is taken to be fast, so they aren't like for like with a nonmetal's. It can take up only the case's own few waters, which it shares with any second metal, so it may still have too few. The etchant is met in dilute HF. Clusters and etchants are crossed systematically, so this needn't be a workable etch, and one step's rate isn't a film's etch rate.", "cluster_smiles": "[OH][Sn]([OH])([OH])[O:2][Ga:1]([OH])([OH])<-[OH2]", "etchant_smiles": "[FH:3]", "numbered_atoms": "1 is the centre, 2 leaves it, and 3 or an atom like it attacks. Protons on N, O, S and halogens are free to move, so the names are of the starting forms.", "total_charge": 0, "method": {"search": "A learned potential (OrbMol-v2), with a correction for the solvent that we fitted to DFT, searched at random for the complexes, intermediates and saddles, with protons passing directly or by way of the other molecules. It kept only paths on which the named etchant breaks the named bond, though a water may bind the centre too, and which leave the cluster's other bonds whole. So an attack by another of the molecules, on another bond or on a capping group may be faster. It also left out structures with a further bridge to a metal, which can be much lower. Most of that search ran on a quicker network that we taught to copy the potential, which then refined the lowest. A second search tried more of the waters on each metal, and other ways of sharing them and their protons, at the minima and saddles of the likelier paths, and a third did so again at those that then seemed to decide the barrier. DFT converged those that seemed clearly lower, and ωB97M-V chose among them. B3LYP-D4 binds each of a metal's ligands about 10 kJ/mol more weakly than ωB97M-V. That, and its liking for H₃O⁺, were then allowed for in choosing those forms, the paths and the side wells. All structures are closed shells, so no path by way of radicals, or of the solid's own electrons and holes, was searched.", "structures_and_vibrations": "B3LYP-D4 in PySCF, in a C-PCM continuum of water with SMD's radii (but at least 2 Å for metals), then converged the lowest candidates, followed each saddle downhill to both its ends by relaxations in short steps, and gave the vibrations, by differences of its forces. Its basis is def2-SVP on H to F, and def2-TZVP on heavier atoms without the main groups' f functions, with diffuse functions on N, chalcogens and halogens. Every structure, vibration and energy here is from DFT or beyond. ", "energies": "Final energies are single points by PySCF, in the def2-TZVPD basis with density fitting, in SMD's continuum of water at 25 °C, with SMD18's radii for Br and I and at least 2 Å for each metal. Elements past Kr have def2's scalar-relativistic core potentials, and there is no other relativity, no spin–orbit coupling and no counterpoise correction. The second continuum is C-PCM, with 1.2 times the van der Waals radii (1.32 Å for H, and at least 2.4 Å for metals) and no surface tensions. The values in a vacuum are on the same structures. There most ions with two or more negative charges don't bind their last electrons, which only the basis holds in. CCSD(T) is a composite estimate of its basis limit in a vacuum, with ωB97M-V's solvation energy added: Hartree–Fock in quadruple zeta, MP2's correlation extrapolated from triple and quadruple zeta (both by PySCF), and Psi4's DLPNO-CCSD(T) less its local MP2 in triple zeta, with its normal cut-offs, but for a tight one on pairs and looser ones on triples. The bases are jun-cc-pV(n+d)Z for H, B to F and Al to Cl, cc-pwCVnZ for the d block, and aug-cc-pwCVnZ less its highest diffuse shell for the heavier p block, with core potentials from Cu on. The d block's outer cores and the heavier p block's d shells are correlated, and other cores are frozen. On 14 small reactions of ours, the local approximation was 0.014 eV (0.6% of their mean size) from canonical CCSD(T) on average, and at most 0.04 eV (3%), and bound every complex a little too weakly.", "charges_and_bond_orders": "Charges, Wiberg's bond orders (both in intrinsic atomic orbitals) and frontier levels are ωB97M-V's in SMD. Atoms are numbered by their lines in that point's own structure, and angles are in degrees.", "free_energies": "A free energy adds to each method's energy the zero-point and thermal terms of a rigid rotor and harmonic oscillator, with Grimme's free-rotor entropy for soft modes, at 1 mol/L. Each state is the lowest arrangement that was found for it, with no symmetry number or entropy of conformers, so values are for one bond. Changes of conformer and of hydrogen bonds, the moves of protons away from an intermediate's centre or within the reactants' and products' complexes, and a metal's uptake of water are all taken to be fast.", "barriers_and_rates": "The barrier is the largest rise in free energy along the path, from the separate reactants, their complex, or any intermediate that is reached before that rise's top. B3LYP-D4, with estimated thermal terms, judges which minima off the path are so reached. But where such a minimum seemed deep enough to raise the barrier, and its way in lay within about 30 kJ/mol of that top, ωB97M-V at 25 °C settles it for all methods. Every method's barrier is along the path that is lowest by ωB97M-V, which needn't be its own lowest. Rates are Eyring's, with no tunnelling or recrossing. The continuum is that of pure water at 25 °C at every temperature, which is a rough stand-in for a hot or concentrated bath, and its own entropy is counted in the energy. Bringing molecules together costs a gas's entropy here, so a barrier from the separate reactants probably grows too fast with temperature, by roughly 15 kJ/mol in 100 K, and these rates give no reliable activation energy."}, "known_errors": "These calculations missed their check against measurements, in every method. On 31 measured rates of molecules in water, ωB97M-V's barriers are 13 kJ/mol (17%) off on average, which is over a hundredfold in rate. It orders 49 of 53 clearly different pairs of molecules' rates rightly, but its differences are about as far off as the measured ones are large. Against 19 etch rates of Si, Ge and their compounds, each taken as one site's barrier, it's 27 kJ/mol (30%) off, and orders only 16 of 21 clear pairs rightly, so it doesn't predict selectivities. Its 22 activation energies are 30 kJ/mol (51%) too low on average. No molecule tested an oxidation, fluoride's attack on Si, or any bond of Si or Ge but Si–O, and nothing tested HfO₂, ZrO₂, a low-k film or any III–V compound but AlN. For metals, ωB97M-V's barriers are 15 kJ/mol (29%) too low on average for eight exchanges on dissolved Al and Ga. Against nine etch rates of metals' oxides they are 44 (54%) too low, and order only 8 of 14 clear pairs rightly. In our own tests, three new searches in place of the one, with an earlier and less thorough way of following them up, moved 102 barriers by 4 kJ/mol (6%) on average, 13 of them by over 10, and by at most 26. Converging and vibrating the structures again in a triple-zeta basis on every atom moved 21 smaller cases' barriers by 1.2 kJ/mol (1.4%) on average, and by at most 4. The forces leave out the grid's response. Adding it, on a finer grid, moved 34 structures' free energies by 0.3 kJ/mol on average (0.4% of a typical barrier), and by at most 3.", "separate_reactants": {"about": "The zero of every level is the cluster alone at 1 mol/L, and the etchant together with its waters at 1 mol/L, each in the continuum. Its metal has taken up no more water there, so the other levels include any that it then binds.", "cluster": {"centre": "Ga2", "centre's_charge": 1.39, "centre's_neighbours": [{"atoms": "Ga2–O5", "group": "O(Sn), which leaves", "length_ang": 1.844, "bond_order": 0.67, "charge": -1.02, "hydrogen_bonds_accepted": 0}, {"atoms": "Ga2–O1", "group": "OH", "length_ang": 1.831, "bond_order": 0.7, "charge": -0.94, "hydrogen_bonds_accepted": 0, "angle_from_the_leaving_atom": 111}, {"atoms": "Ga2–O3", "group": "OH", "length_ang": 1.832, "bond_order": 0.7, "charge": -0.94, "hydrogen_bonds_accepted": 0, "angle_from_the_leaving_atom": 116}, {"atoms": "Ga2–O4", "group": "OH₂", "length_ang": 2.006, "bond_order": 0.39, "charge": -0.7, "hydrogen_bonds_accepted": 0, "angle_from_the_leaving_atom": 103}], "highest_filled_eV": -10.922, "lowest_empty_eV": -0.224}, "etchant_with_its_waters": {"molecules": "HF + 3 H₂O", "highest_filled_eV": -11.694}}, "mechanism": "binding first: the metal takes a new group, beside its waters or in place of one, and the bond breaks afterwards", "lowest_path_found": [{"point": "the reactants' complex", "molecules": "GaSnH₁₄O₁₀⁺ + F⁻", "free_energy_at_25_C_kJ_per_mol": {"ωB97M-V": -72.5, "PBE0-D3(BJ)": -57.4, "r²SCAN-D4": -83.4, "LC-ωPBE-D3(BJ)": -65.6, "ωB97M-V in C-PCM": -79.6}, "energy_without_thermal_terms_by_ωB97M-V_kJ_per_mol": -155.6, "centre": "Ga6", "centre's_charge": 1.35, "centre's_neighbours": [{"atoms": "Ga6–O5", "group": "OH(Sn), which leaves", "length_ang": 1.936, "bond_order": 0.47, "charge": -0.83, "hydrogen_bonds_accepted": 0}, {"atoms": "Ga6–O7", "group": "OH", "length_ang": 1.832, "bond_order": 0.72, "charge": -0.92, "hydrogen_bonds_accepted": 0, "angle_from_the_leaving_atom": 121}, {"atoms": "Ga6–O8", "group": "OH₂", "length_ang": 2.101, "bond_order": 0.34, "charge": -0.71, "hydrogen_bonds_accepted": 0, "angle_from_the_leaving_atom": 87}, {"atoms": "Ga6–O12", "group": "OH", "length_ang": 1.87, "bond_order": 0.6, "charge": -0.88, "hydrogen_bonds_accepted": 1, "angle_from_the_leaving_atom": 111}, {"atoms": "Ga6–O13", "group": "OH₂", "length_ang": 2.07, "bond_order": 0.36, "charge": -0.71, "hydrogen_bonds_accepted": 0, "angle_from_the_leaving_atom": 86}]}, {"point": "saddle 1", "what": "Between the two ends of its descents, Ga6–F10 forms, H18 moves from O1 to O8, H26 moves from F10 to O13 and H27 moves from O13 to O3.", "unstable_mode_per_cm": "114i", "that_mode_mostly_changes": ["Ga6–F10", "O13–H26", "F10–H26"], "free_energy_at_25_C_kJ_per_mol": {"ωB97M-V": -55.4, "PBE0-D3(BJ)": -46.0, "r²SCAN-D4": -72.8, "LC-ωPBE-D3(BJ)": -52.5, "ωB97M-V in C-PCM": -62.6}, "energy_without_thermal_terms_by_ωB97M-V_kJ_per_mol": -121.8, "centre": "Ga6", "centre's_charge": 1.35, "centre's_neighbours": [{"atoms": "Ga6–O5", "group": "OH(Sn), which leaves", "length_ang": 1.94, "bond_order": 0.46, "charge": -0.83, "hydrogen_bonds_accepted": 0}, {"atoms": "Ga6–O4", "group": "OH", "length_ang": 1.83, "bond_order": 0.73, "charge": -0.92, "hydrogen_bonds_accepted": 0, "angle_from_the_leaving_atom": 119}, {"atoms": "Ga6–O8", "group": "OH", "length_ang": 1.905, "bond_order": 0.55, "charge": -0.87, "hydrogen_bonds_accepted": 1, "angle_from_the_leaving_atom": 94}, {"atoms": "Ga6–F10", "group": "FH", "length_ang": 2.383, "bond_order": 0.18, "charge": -0.56, "hydrogen_bonds_accepted": 0, "angle_from_the_leaving_atom": 79}, {"atoms": "Ga6–O12", "group": "OH", "length_ang": 1.871, "bond_order": 0.59, "charge": -0.87, "hydrogen_bonds_accepted": 1, "angle_from_the_leaving_atom": 106}], "other_changing_bonds": [{"atoms": "O1–H18", "length_ang": 1.059, "bond_order": 0.6}, {"atoms": "O3–H27", "length_ang": 1.548, "bond_order": 0.18}, {"atoms": "O8–H18", "length_ang": 1.451, "bond_order": 0.23}, {"atoms": "F10–H26", "length_ang": 1.121, "bond_order": 0.42}, {"atoms": "O13–H26", "length_ang": 1.232, "bond_order": 0.4}, {"atoms": "O13–H27", "length_ang": 1.026, "bond_order": 0.66}]}, {"point": "intermediate 1", "what": "an intermediate with the bond whole, and a new group other than water on the metal", "molecules": "GaSnH₁₂O₉F + H₂O", "free_energy_at_25_C_kJ_per_mol": {"ωB97M-V": -92.7, "PBE0-D3(BJ)": -77.4, "r²SCAN-D4": -102.5, "LC-ωPBE-D3(BJ)": -85.1, "ωB97M-V in C-PCM": -103.3}, "energy_without_thermal_terms_by_ωB97M-V_kJ_per_mol": -169.9, "centre": "Ga6", "centre's_charge": 1.4, "centre's_neighbours": [{"atoms": "Ga6–O5", "group": "OH(Sn), which leaves", "length_ang": 1.917, "bond_order": 0.5, "charge": -0.84, "hydrogen_bonds_accepted": 0}, {"atoms": "Ga6–O8", "group": "OH₂", "length_ang": 2.038, "bond_order": 0.38, "charge": -0.71, "hydrogen_bonds_accepted": 0, "angle_from_the_leaving_atom": 88}, {"atoms": "Ga6–O9", "group": "OH", "length_ang": 1.861, "bond_order": 0.6, "charge": -0.88, "hydrogen_bonds_accepted": 1, "angle_from_the_leaving_atom": 111}, {"atoms": "Ga6–F10", "group": "F", "length_ang": 1.822, "bond_order": 0.58, "charge": -0.63, "hydrogen_bonds_accepted": 0, "angle_from_the_leaving_atom": 122}, {"atoms": "Ga6–O12", "group": "OH₂", "length_ang": 2.053, "bond_order": 0.37, "charge": -0.71, "hydrogen_bonds_accepted": 0, "angle_from_the_leaving_atom": 91}]}, {"point": "saddle 2", "what": "Between the two ends of its descents, Ga6–O5 breaks.", "unstable_mode_per_cm": "34i", "that_mode_mostly_changes": ["O5–Ga6"], "free_energy_at_25_C_kJ_per_mol": {"ωB97M-V": -58.5, "PBE0-D3(BJ)": -47.9, "r²SCAN-D4": -69.6, "LC-ωPBE-D3(BJ)": -54.5, "ωB97M-V in C-PCM": -68.6}, "energy_without_thermal_terms_by_ωB97M-V_kJ_per_mol": -126.3, "centre": "Ga6", "centre's_charge": 1.41, "centre's_neighbours": [{"atoms": "Ga6–O5", "group": "OH(Sn), which leaves", "length_ang": 2.928, "bond_order": 0.08, "charge": -0.86, "hydrogen_bonds_accepted": 1}, {"atoms": "Ga6–O8", "group": "OH", "length_ang": 1.828, "bond_order": 0.71, "charge": -0.93, "hydrogen_bonds_accepted": 0, "angle_from_the_leaving_atom": 72}, {"atoms": "Ga6–O9", "group": "OH₂", "length_ang": 1.92, "bond_order": 0.48, "charge": -0.73, "hydrogen_bonds_accepted": 0, "angle_from_the_leaving_atom": 79}, {"atoms": "Ga6–F10", "group": "F", "length_ang": 1.836, "bond_order": 0.55, "charge": -0.65, "hydrogen_bonds_accepted": 0, "angle_from_the_leaving_atom": 174}, {"atoms": "Ga6–O12", "group": "OH", "length_ang": 1.852, "bond_order": 0.62, "charge": -0.86, "hydrogen_bonds_accepted": 1, "angle_from_the_leaving_atom": 80}], "other_imaginary_modes_counted_as_real_per_cm": ["24i"]}, {"point": "the products' complex", "molecules": "SnH₈O₆ + GaH₆O₄F", "free_energy_at_25_C_kJ_per_mol": {"ωB97M-V": -70.5, "PBE0-D3(BJ)": -53.9, "r²SCAN-D4": -79.2, "LC-ωPBE-D3(BJ)": -63.1, "ωB97M-V in C-PCM": -78.2}, "energy_without_thermal_terms_by_ωB97M-V_kJ_per_mol": -139.0, "centre": "Ga6", "centre's_charge": 1.4, "centre's_neighbours": [{"atoms": "Ga6–O5", "group": "OH(Sn), which leaves", "length_ang": 5.956, "bond_order": 0, "charge": -0.98, "hydrogen_bonds_accepted": 0}, {"atoms": "Ga6–O8", "group": "OH", "length_ang": 1.864, "bond_order": 0.6, "charge": -0.87, "hydrogen_bonds_accepted": 1}, {"atoms": "Ga6–O9", "group": "OH", "length_ang": 1.861, "bond_order": 0.61, "charge": -0.87, "hydrogen_bonds_accepted": 1}, {"atoms": "Ga6–F10", "group": "F", "length_ang": 1.827, "bond_order": 0.57, "charge": -0.64, "hydrogen_bonds_accepted": 0}, {"atoms": "Ga6–O11", "group": "OH₂", "length_ang": 2.156, "bond_order": 0.3, "charge": -0.68, "hydrogen_bonds_accepted": 0}, {"atoms": "Ga6–O12", "group": "OH₂", "length_ang": 2.02, "bond_order": 0.38, "charge": -0.72, "hydrogen_bonds_accepted": 0}]}], "barrier": {"at_25_C_kJ_per_mol": {"ωB97M-V": 34.3, "PBE0-D3(BJ)": 29.6, "r²SCAN-D4": 32.9, "LC-ωPBE-D3(BJ)": 30.6, "ωB97M-V in C-PCM": 34.7}, "range_over_the_methods_kJ_per_mol": 5.1, "that_range_as_percent_of_ωB97M-V's_barrier": 15, "by_ωB97M-V_it_runs": "from intermediate 1 to saddle 2", "its_parts_by_ωB97M-V_kJ_per_mol": {"energy_in_a_vacuum": 62.5, "the_continuum": -18.9, "zero_point_energy": -8.2, "thermal_enthalpy": 0.0, "minus_T_times_entropy": -1.2}, "the_same_rise_by_the_structures'_B3LYP-D4_kJ_per_mol": 31.9}, "rates": [{"celsius": 25, "barrier_by_ωB97M-V_kJ_per_mol": 34.3, "log10_of_the_rate_per_second_with_1_mol_per_L_of_etchant": {"ωB97M-V": 6.8, "PBE0-D3(BJ)": 7.6, "r²SCAN-D4": 7.0, "LC-ωPBE-D3(BJ)": 7.4, "ωB97M-V in C-PCM": 6.7}}, {"celsius": 80, "barrier_by_ωB97M-V_kJ_per_mol": 34.3, "log10_of_the_rate_per_second_with_1_mol_per_L_of_etchant": {"ωB97M-V": 7.8, "PBE0-D3(BJ)": 8.5, "r²SCAN-D4": 8.0, "LC-ωPBE-D3(BJ)": 8.3, "ωB97M-V in C-PCM": 7.7}}], "net_reaction": {"about": "That bond's reaction with the neutral reagent, between separate molecules in the continuum with no explicit water, each at 1 mol/L but for water, which is pure. Against eight measured equilibria, ωB97M-V's net reactions are 28 kJ/mol (109%) too favourable for the four in which HF replaces a borate's OH, and 6 (47%) off on average for the rest. Against the NBS tables (Wagman et al., J. Phys. Chem. Ref. Data 11, Suppl. 2, 1982), ωB97M-V in SMD hydrates a lone HF 14 kJ/mol (43%) too weakly, and a water 4 kJ/mol (16%) too strongly, which by itself makes the side with HF too high.", "smiles": "F + [OH][Ga]([OH])(<-[OH2])[O][Sn]([OH])([OH])[OH] >> [OH][Ga]([OH])(<-[OH2])[F] + [OH][Sn]([OH])([OH])[OH]", "free_energy_at_25_C_kJ_per_mol": {"ωB97M-V": -43.5, "PBE0-D3(BJ)": -39.5, "r²SCAN-D4": -41.3, "LC-ωPBE-D3(BJ)": -42.7, "CCSD(T)": -38.8, "ωB97M-V in C-PCM": -36.1}, "energy_without_thermal_terms_by_ωB97M-V_kJ_per_mol": -18.3}, "other_saddles_or_held_points": {"about": "These are the structures' own B3LYP-D4 energies, with no thermal terms, above the reactants' complex. None is on the paths above.", "list": [{"between": ["intermediate 1", "an intermediate with the bond whole, and a new group other than water on the metal"], "is_a_saddle": true, "energy_kJ_per_mol": 30.7, "changing_bonds_ang": ["O–H 1.22", "O–H 1.19"]}, {"between": ["the reactants' complex", "an intermediate with the bond whole, and a new group other than water on the metal"], "is_a_saddle": true, "energy_kJ_per_mol": 63.1, "changing_bonds_ang": ["Ga–F 2.38", "O–H 1.51", "F–H 1.11", "O–H 1.04", "O–H 1.25"]}]}, "starts_in_the_search": 10575, "series": ["Ga(OH)₂(H₂O) bound to a metal through O, in which what changes is the group that leaves", "Ga(OH)₂(H₂O)–OSn(OH)₃ with each etchant"], "structures_ang": {"the separate cluster": ["O -2.381 1.336 1.273", "Ga -0.571 1.055 1.256", "O 0.352 1.972 2.545", "O -0.323 -0.885 1.705", "O 0.093 1.187 -0.459", "Sn 0.499 -0.240 -1.719", "O -0.702 -0.440 -3.279", "O 2.225 -0.021 -2.659", "O 0.503 -1.881 -0.553", "H -2.714 1.474 2.173", "H 1.310 1.914 2.405", "H 0.316 -1.042 2.421", "H -0.012 -1.418 0.903", "H -1.635 -0.501 -3.011", "H 2.954 0.146 -2.037", "H 0.086 -2.656 -0.966"], "the reactants' complex": ["O -1.120 -1.789 1.233", "Sn 0.792 -1.071 1.156", "O 2.613 0.119 0.676", "O 0.771 -1.338 -1.038", "O -0.101 0.833 0.762", "Ga -1.378 1.196 -0.647", "O -2.347 2.751 -0.672", "O -2.759 0.101 0.496", "O 1.039 -0.645 3.106", "F 2.266 0.651 -1.731", "O 1.879 -2.756 1.330", "O -1.382 -0.193 -1.901", "O 0.189 2.127 -1.629", "H -1.218 -2.633 0.764", "H 3.441 -0.367 0.830", "H 1.414 -0.688 -1.449", "H -3.229 2.623 -0.293", "H -3.068 0.575 1.285", "H 0.628 0.205 3.332", "H -0.026 2.448 -2.519", "H -2.237 -0.700 0.833", "H 1.967 -3.201 0.473", "H -0.122 -1.034 -1.427", "H -2.179 -0.738 -1.823", "H 0.539 1.555 0.871", "H 2.606 0.410 -0.306", "H 1.025 1.561 -1.713"], "saddle 1": ["O -0.976 -2.399 0.087", "Sn 0.965 -1.428 0.278", "O 2.512 -0.082 0.216", "O -2.899 2.015 1.259", "O -0.282 0.100 1.091", "Ga -1.798 0.964 0.243", "O 0.512 -0.559 -1.704", "O -2.771 -0.656 0.013", "O 1.297 -2.231 2.098", "F -0.309 2.802 0.534", "O 1.799 -2.999 -0.669", "O -1.331 1.195 -1.555", "O 1.846 2.351 -0.295", "H -1.033 -2.990 -0.683", "H 3.051 -0.132 1.022", "H -2.465 2.856 1.464", "H -0.219 0.175 -1.721", "H -1.794 -1.728 0.040", "H 0.818 -1.740 2.783", "H 1.852 2.440 -1.262", "H -3.419 -0.799 0.719", "H 2.257 -2.719 -1.477", "H -0.959 2.075 -1.716", "H 0.248 -1.229 -2.357", "H 0.270 0.748 1.557", "H 0.713 2.588 0.126", "H 2.113 1.382 -0.090"], "intermediate 1": ["O -1.292 -0.039 -1.435", "Sn 0.089 -1.646 -0.653", "O -0.699 -2.875 -2.064", "O 1.436 -2.987 0.070", "O 0.637 -0.226 0.912", "Ga -0.403 1.230 1.599", "O 1.813 1.951 -1.398", "O -1.786 -0.126 2.231", "O -1.605 1.848 0.318", "F -0.210 1.833 3.307", "O -1.422 -2.110 0.673", "O 1.035 2.570 1.005", "O 1.407 -0.644 -1.870", "H -2.158 -0.409 -1.674", "H -0.285 -2.714 -2.925", "H 1.877 -2.643 0.862", "H 1.814 2.626 1.582", "H -1.723 -0.972 1.646", "H 1.370 2.357 0.069", "H -1.477 0.735 -0.799", "H 2.267 -1.093 -1.852", "H -1.318 2.687 -0.072", "H -2.222 -2.404 0.209", "H -1.648 -0.410 3.148", "H 1.301 2.431 -2.066", "H 1.647 0.979 -1.580", "H 1.554 0.051 0.756"], "saddle 2": ["O -1.234 -1.284 -0.525", "Sn 0.428 -0.442 -1.430", "O -0.206 -1.216 -3.187", "O 1.412 -2.381 -0.862", "O 0.810 0.272 0.456", "Ga -1.378 1.615 1.865", "O -0.645 1.425 -1.825", "O 0.015 1.433 3.034", "O -2.245 0.000 1.292", "F -2.702 2.345 2.907", "O 1.441 -2.009 1.758", "O -1.321 2.620 0.309", "O 2.149 0.239 -2.262", "H -1.895 -1.595 -1.163", "H 0.420 -1.007 -3.898", "H 2.298 -2.492 -1.247", "H -1.429 1.330 -2.392", "H 0.723 0.944 2.587", "H -2.474 -0.611 2.011", "H -1.804 -0.580 0.478", "H 2.753 0.595 -1.592", "H -0.792 3.426 0.408", "H 1.528 -2.416 0.136", "H 2.307 -1.981 2.193", "H -0.939 1.923 -0.967", "H 1.252 -1.074 1.480", "H 1.531 0.920 0.437"], "the products' complex": ["O -0.476 -1.871 -0.048", "Sn 1.654 -1.415 0.316", "O 1.946 -3.272 -0.479", "O 1.415 -2.026 2.247", "O 3.594 -0.802 0.448", "Ga -1.715 1.553 -0.869", "O 1.459 -0.453 -1.488", "O -0.133 2.299 -0.225", "O -2.281 -0.078 -0.176", "F -2.763 2.429 -2.083", "O -2.894 2.577 0.618", "O -0.665 0.642 -2.334", "O 0.979 0.491 1.231", "H -1.190 -1.126 -0.060", "H 2.880 -3.519 -0.403", "H 1.576 -2.981 2.300", "H 2.200 0.156 -1.632", "H -0.297 3.061 0.350", "H -2.803 0.009 0.635", "H -0.810 -2.565 0.543", "H 0.390 0.370 1.994", "H -1.164 -0.025 -2.833", "H -2.522 2.550 1.516", "H -3.049 3.518 0.429", "H 0.193 0.178 -1.991", "H 0.554 1.214 0.641", "H 3.921 -0.914 1.354"]}, "run_times": ["search by a learned potential (OrbMol-v2) plus a model of solvation (27 atoms): 630 s on 32 vCPUs (AMD EPYC).", "convergence of saddles, with the descents to their ends, by B3LYP-D4 in C-PCM water, in PySCF, 7 runs (27 atoms): 353 to 999 s each on 16 vCPUs (AMD EPYC, Intel Xeon).", "relaxation of the lowest candidates by B3LYP-D4 in C-PCM water, in PySCF, 7 runs (27 atoms): 213 to 771 s each on 16 vCPUs (AMD EPYC, Intel Xeon).", "search by a learned potential (OrbMol-v2) plus a model of solvation, 5 runs (11 to 27 atoms): 125 to 1,712 s each on 16 vCPUs (AMD EPYC).", "vibrations by B3LYP-D4 in C-PCM water, in PySCF, 6 runs (27 atoms): 632 to 967 s each on 32 vCPUs (AMD EPYC, Intel Xeon).", "def2-TZVPD single points in PySCF, in four functionals in SMD water, and in ωB97M-V also in C-PCM and a vacuum, 10 runs (27 atoms): 732 to 1,154 s each on 8 vCPUs (AMD EPYC, Intel Xeon).", "relaxation of the lowest candidates by B3LYP-D4 in C-PCM water, in PySCF (16 atoms): 330 s on 8 vCPUs (AMD EPYC).", "vibrations by B3LYP-D4 in C-PCM water, in PySCF (16 atoms): 358 s on 16 vCPUs (Intel Xeon).", "relaxation of the lowest candidates by B3LYP-D4 in C-PCM water, in PySCF, 8 runs (2 to 11 atoms): 12 to 117 s each on 4 vCPUs (AMD EPYC, Intel Xeon).", "vibrations by B3LYP-D4 in C-PCM water, in PySCF, 5 runs (2 to 11 atoms): 7 to 149 s each on 4 vCPUs (AMD EPYC, Intel Xeon).", "def2-TZVPD single points in PySCF, in four functionals in SMD water, and in ωB97M-V also in C-PCM and a vacuum, 6 runs (2 to 16 atoms): 11 to 539 s each on 4 vCPUs (AMD EPYC, Intel Xeon).", "search by a learned potential (OrbMol-v2) plus a model of solvation, 3 runs (2 to 9 atoms): 11 to 143 s each on 4 vCPUs (AMD EPYC)."]}